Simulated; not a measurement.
{"material": "amorphous SmYO₃ on 4H-SiC", "family": "amorphous insulators on GaN and silicon carbide", "design": {"channel": "4H-SiC", "host": "Y", "guest": "Sm", "share": 0.5, "nitrogen": 0}, "what": "band alignment of amorphous SmYO₃ on 4H-SiC(0001)", "method": "The line-up is the mean of 3 stacks in r²SCAN, and the insulator's edges are the median of 3 vibrating cells in dielectric-dependent PBE0. All were quenched with the learned potential PET-MAD. The channel's edges are HSE06's, with spin–orbit coupling. The code is our DFT code, but for the channel's lattice and spin–orbit shift and the permittivity, which are VASP's. The interfaces are abrupt, with no interlayer. A stack has a gap if r²SCAN gives it over 0.3 eV at its one k-point. The others are averaged in, and the barriers are unsound if they are the majority. VASP is version 6.6.1, in our patched build r9 for the channel, and its unpatched build for the permittivity. Stacks and cells of the glass are tested by their structures, with limits of our own, and those that fail are left out of the means. A stack fails if no chain of bonds leads through its insulator, if it holds a molecule of N₂, or if it partly crystallised. A cell of the glass fails for either of the last two reasons, and also counts as partly crystallised if neighbouring cations' bond-order vectors q₆ overlap by over 0.5 on average. One with a bond between two anions is also run in r²SCAN on 2×2×2 k-points, and fails unless it has a gap of at least 0.5 eV there. Any that fail several tests are counted under only one. The method's own check against measurements was made without these tests. In 1 of the 3 cells of the glass that count, the relaxation stopped with a force of over 0.1 eV/Å left. The largest is 0.17 eV/Å. The optical permittivity is from r²SCAN in VASP.", "check_against_measurements": {"summary": "Barriers for holes were compared with 18 photoemission values from three groups, mostly of simple oxides on GaN. A change of insulator within one group's values was 0.63 eV off, against 1.03 eV for predicting no change, but among the metal oxides alone it was hardly better than predicting no change. Barriers for electrons failed the same check (1.6 eV off, no better than no change), and oxynitrides, the interface's own dipole and the other properties are unchecked.", "properties": {"barrier for holes": {"bar": "missed, with an error in a change of 0.63 eV, where 0.5 was allowed and predicting no change gives 1.03", "least_change_taken_as_resolved": "0.65 eV"}}, "failed": {"barrier for electrons": "an error in a change of 1.63 eV, against a bar of 0.50 and 1.60 for predicting no change"}}, "known_limit": "Against 12 measured cases on GaN and SiC, ten of this method's conduction edges were within about 0.8 eV, as often high as low. MgO's was about 3 eV too low, and that of an oxide of Al and Ti 1.5 eV too high. So a change in the barrier for electrons between insulators was no better than predicting none. Where our DFT code holds a lanthanide's 4f shell in the core, it uses pslibrary's PAW files with an added f projector. That projector was set by agreement with VASP, so a repeat in VASP isn't wholly independent.", "caveats": ["The learned potential treated Sm as Y. DFT has Sm with its 4f shell in the core, so the edges leave out any 4f levels.", "By our own rule, a cell is partly crystallised if its cations' strongest Bragg peak is over half a perfect crystal's. Glassy ones have 0.15 to 0.4 of it, and some lie between.", "The hybrid's gaps of these glasses can miss those of real films by about 2 eV either way. Silica's is 9.9 eV against a measured 8.9 (Afanas'ev and Stesmans, 2000), and MgO's barriers on GaN are 2.3 eV for holes and 0.1 for electrons, against a measured 1.2 and 2.8 (Supardan and colleagues, 2019)."], "percent_of_stacks_with_a_gap": null, "channel_gap_ev": 3.137, "values": {"electron_barrier_ev": null, "hole_barrier_ev": null, "insulator_gap_ev": 5.446, "density_g_cm3": 5.864, "optical_permittivity": 3.795}, "standard_errors_of_sampling": {"electron_barrier_ev": null, "hole_barrier_ev": null, "insulator_gap_ev": 0.157, "density_g_cm3": 0.065, "optical_permittivity": 0.046}, "tests_of_the_structures": {"stacks": {"calculated": 10, "passed": 3, "partly_crystallised": 7}, "cells_of_the_glass": {"calculated": 6, "passed": 3, "partly_crystallised": 3}}, "definitions": "The barrier for holes is the channel's valence edge less the insulator's, and that for electrons is the insulator's conduction edge less the channel's. By our own rule, the glass's valence edge passes over one filled level for every 20 anions, which in oxides usually puts it 0.2 to 0.7 eV under the highest, and with nitrogen can put it further. Its conduction edge passes over up to as many empty levels that are spread over fewer than ten atoms.", "notes_on_the_results": {"why_null": "Values of percent_of_stacks_with_a_gap, electron_barrier_ev and hole_barrier_ev that aren't known to be sound are left out."}, "run_times": ["r²SCAN and HSE06 on the channel's crystal in our DFT code (8 atoms): 8 s on 16 vCPUs (Intel Xeon).", "melt, quench and vibrations of the glass with PET-MAD, 6 runs (95 atoms): 977 to 1,296 s each on 4 vCPUs (AMD EPYC, Intel Xeon).", "r²SCAN relaxation of the glass in our DFT code, 6 runs (95 atoms): 99 to 874 s each on 16 vCPUs (AMD EPYC, Intel Xeon).", "levels of the glass in our DFT code, once with HSE06 and twice with dielectric-dependent PBE0, 6 runs (95 atoms): 330 to 660 s each on 16 vCPUs (Intel Xeon).", "melt and quench of the insulator on the channel with PET-MAD, 10 runs (270 atoms): 1,157 to 1,485 s each on 16 vCPUs (AMD EPYC).", "r²SCAN relaxation of the stack in our DFT code, 10 runs (366 atoms): 312 to 832 s each on 16 vCPUs (Intel Xeon)."]}